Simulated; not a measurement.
{"formula": "Co(C4H6N8)(N3)2", "space_group": "P-1", "property": "magnetic ordering temperature, exchange couplings and magnons", "method": {"name": "r²SCAN+rVV10 fit to collinear orders' energies, with a classical Monte Carlo", "program": "The DFT code and UppASD 6.0.2", "known_error": "On insulators in our tests, it came within a quarter of the measured ordering temperature for 8 of 17, and was mostly too high."}, "notes": ["The couplings are from the energies of collinear orders, with the relaxed crystal held. 14 runs were made, in cells of up to 50 atoms. The k-meshes have 18 to 24 points.", "The Curie–Weiss temperature is much rougher than an ordering temperature, and can have the wrong sign where couplings compete.", "A coupling's neighbours are the number of such pairs that an atom of its first site has, on average.", "With the same couplings, quantum spins S would have mean-field and Curie–Weiss temperatures (S + 1)/S times as large as these classical ones.", "The remaining notes are on the crystal's structure and ground state.", "r²SCAN makes azides too stable beside N₂. So an azide can seem stable though the real one would release energy by giving off N₂.", "Without a U, the gap in r²SCAN+rVV10 of a compound with moments on an open d shell can be several times too narrow.", "r²SCAN+rVV10 can choose the wrong magnetic order, or give one to a crystal that really has none."], "caution": "Some of these results are doubtful; see the notes after them.", "structure": {"cell": {"a": 5.238, "b": 5.933, "c": 8.521, "alpha": 70.73, "beta": 89.6, "gamma": 83.48}, "sites": [["Co", "1a", 0, 0, 0], ["C", "2i", 0.069, 0.3762, 0.5089], ["C", "2i", 0.0856, 0.2375, 0.2589], ["N", "2i", 0.0323, 0.7094, 0.6165], ["N", "2i", 0.0853, 0.8356, 0.8206], ["N", "2i", 0.2704, 0.2469, 0.8979], ["N", "2i", 0.2805, 0.7467, 0.6204], ["N", "2i", 0.292, 0.7667, 0.1642], ["N", "2i", 0.3096, 0.8221, 0.7439], ["N", "2i", 0.4892, 0.2354, 0.8692], ["H", "2i", 0.0376, 0.2512, 0.6314], ["H", "2i", 0.2742, 0.3823, 0.4891], ["H", "2i", 0.2866, 0.2457, 0.2315]], "relaxed_in": "r²SCAN+rVV10", "starting_structure": "a measured one from the Crystallography Open Database"}, "values": {"neel_temperature_K": null, "mean_field_temperature_K": 107, "curie_weiss_temperature_K": -107, "model_keeps_the_order": true, "magnon_bandwidth_meV": 18, "fastest_magnon_speed_km_per_s": 15, "mean_spins_with_what_they_induce_μB": {"Co": 3.0}, "chief_couplings": [{"pair": "Co–Co", "distance_Å": 5.24, "neighbours": 2, "spins": "opposed", "J_meV": -13.8}, {"pair": "Co–Co", "distance_Å": 7.46, "neighbours": 2, "spins": "parallel", "J_meV": 0.01}]}, "ground_state": {"method": "r²SCAN+rVV10", "program": "dft", "energy_above_hull_meV_per_atom": 369, "magnetic_order": "antiferromagnetic"}, "notes_on_the_results": {"notes": ["They are fitted to E = −Σ J e·e over pairs of unit vectors, so a positive J favours parallel spins. There are 5 couplings, out to 8.6 Å, which take in those of longer bonds. Of the couplings, 3 are too small to tell from none, and taken as none. The fit has no separate term for one bond within that reach. The fit misses the energies by 0.01 meV per spin, where those energies span 28 meV per spin.", "All of one atom's couplings add up to: Co +27.6 meV. In such a sum each counts as positive where it favours this order. In the model, parallel spins lie 28 meV per spin above this order, with the structure held.", "In the model this order is stable against every small turn, so no spiral, canting or other order lies lower.", "In a classical Monte Carlo (UppASD) it orders at 5.6 K, against 107 K in mean field. Its couplings of over a twentieth of the strongest join the spins only into chains. The Monte Carlo's figure then rests on what little holds the order together, and on the shape of the sample that was simulated, so it isn't given as a value. Whether and where the real crystal orders would also depend on quantum fluctuations and on the anisotropy, which is left out.", "The magnons are from linear spin-wave theory without anisotropy. The long waves' speed in the slowest direction couldn't be settled.", "The remaining notes are on the crystal's structure and ground state.", "Its volume ends 6% smaller than in the measured structure from which it began. The calculation leaves out thermal and zero-point expansion."]}, "run_times": {"this_property": ["r²SCAN+rVV10 single point, 14 runs (50 atoms, spin-polarised): from 13 s to 26 s (both of those: 24 k-points) on 16 vCPUs (AMD EPYC), summing to 4.2 min.", "UppASD, classical Heisenberg Monte Carlo temperature scan with the model's ground state and spin waves (2 spins and 4 couplings per cell, supercells of some thousands of spins): 21 s on 16 vCPUs (AMD EPYC).", "Together these used 73 vCPU-minutes."]}}